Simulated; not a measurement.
{"formula": "Y4AuCSb", "space_group": "Cmcm", "property": "plasma frequency and Fermi velocity", "method": {"name": "r²SCAN", "program": "The DFT code and BoltzTraP2 26.3.1", "known_error": "In our tests on 28 metals, its plasma frequencies missed the measured ones by 13% in the median and were mostly too high, most of all in the magnets Fe and FeSn, at 1.7 and 2.6 times the measured."}, "notes": ["BoltzTraP2 interpolated the bands from 268 irreducible k-points. The sums over the Fermi surface are at 300 K, without spin–orbit coupling. The plasma frequency is Drude's, unscreened. All electrons are taken to have one mean free path λ, which isn't calculated. Correlations that make electrons heavier are left out."], "caution": "Some of these results are doubtful; see the notes after them.", "values": {"plasma_frequency_eV": 1.33, "rms_fermi_velocity_1e5_m_per_s": 2.58, "resistivity_times_mean_free_path_1e-16_ohm_m2": 77.3, "lowest_plasma_frequency_eV": 1.21, "highest_plasma_frequency_eV": 1.44, "resistivity_times_mean_free_path_along_best_axis_1e-16_ohm_m2": 64.9, "resistivity_times_mean_free_path_along_worst_axis_1e-16_ohm_m2": 88.0}, "structure": {"cell": {"a": 6.823, "b": 15.056, "c": 6.78}, "sites": [["Y", "4c", 0, 0.0745, 0.25], ["Y", "4c", 0, 0.4105, 0.25], ["Y", "8d", 0.25, 0.25, 0], ["Au", "4c", 0, 0.8822, 0.25], ["C", "4c", 0, 0.2501, 0.25], ["Sb", "4c", 0, 0.6126, 0.25]], "relaxed_in": "r²SCAN", "starting_structure": "a calculated one from the Alexandria database"}, "ground_state": {"method": "r²SCAN", "program": "dft", "energy_above_hull_meV_per_atom": 40, "magnetic_order": "none"}, "notes_on_the_results": {"notes": ["The plasma frequency is 1.44 eV along b, 1.32 along a and 1.21 along c, with a root mean square of 1.33. On their own k-mesh, these sums have 0.25 states per eV and atom at the Fermi level.", "The resistivity times λ is 64.9 × 10⁻¹⁶ Ω m² along b, 82.9 along a and 88.0 along c, with a harmonic mean of 77.3.", "In this method it has few carriers, whose number rests on a slight overlap of the bands, so these figures are only rough."]}, "run_times": {"this_property": ["r²SCAN single point with band energies, 5 runs (14 atoms, 128 k-points): from 15 s (bands at 42 k-points) to 33 s (bands at 320 k-points) on 16 vCPUs (AMD EPYC), summing to 2.1 min.", "BoltzTraP2, band interpolation and Boltzmann transport, 3 runs (14 atoms, 7 bands): from 2 s (42 irreducible k-points) to 4 s (268 irreducible k-points) on 4 vCPUs (Intel Xeon), summing to 8 s.", "Together these used 34 vCPU-minutes."]}}